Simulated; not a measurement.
{"formula": "Ba2CrS3", "space_group": "Pnma", "property": "altermagnetism and spin splitting", "method": {"name": "r²SCAN+rVV10", "program": "The DFT code and BoltzTraP2 26.3.1", "known_error": "Its classing of a given order agreed with a second analysis for all 137 antiferromagnets in our tests, and r²SCAN overstated the largest splitting by 40% in the one metal that we set against photoemission (Yang et al., arXiv:2405.12575)."}, "notes": ["These values belong to the calculated collinear order, which may well not be the real one, and another order would have others.", "The remaining notes are on the crystal's structure and ground state.", "Without a U, r²SCAN+rVV10 can turn an insulating sulfide or selenide with moments into a metal, as r²SCAN did GaV₄S₈ in our tests, though most such metals had no gap in HSE06 either.", "r²SCAN+rVV10 can give a metal moments that are too large, or that the real one lacks, and can choose the wrong order.", "r²SCAN puts the magnetic metals Cr, Fe and Co too low in energy beside many of their compounds, so this crystal's energy above the hull may be too high."], "caution": "Some of these results are doubtful; see the notes after them.", "values": {"is_altermagnet": true, "largest_spin_moment_within_a_sphere_μB": 3.25, "wave_type": "d", "mean_splitting_in_the_top_1_eV_of_filled_states_eV": 0.002, "mean_splitting_in_the_bottom_1_eV_of_empty_states_eV": 0.005, "largest_splitting_in_those_filled_states_eV": 0.023, "largest_spin_polarisation_of_a_current_percent": 8, "is_clearly_below_other_sorts_of_order": false, "best_other_order_less_best_altermagnet_meV_per_magnetic_atom": 1.4}, "structure": {"cell": {"a": 8.643, "b": 4.4, "c": 16.87}, "sites": [["Ba", "4c", 0.0923, 0.25, 0.2108], ["Ba", "4c", 0.2408, 0.25, 0.955], ["Cr", "4c", 0.121, 0.25, 0.6318], ["S", "4c", 0.1713, 0.25, 0.7708], ["S", "4c", 0.3681, 0.25, 0.5688], ["S", "4c", 0.4798, 0.25, 0.1051]], "relaxed_in": "r²SCAN+rVV10", "starting_structure": "a guess, made by putting other elements into another crystal's structure, and relaxing or resizing it with learned potentials"}, "ground_state": {"method": "r²SCAN+rVV10", "program": "dft", "energy_above_hull_meV_per_atom": 60, "magnetic_order": "antiferromagnetic", "kind_of_order_is_decided_in_this_method": false}, "notes_on_the_results": {"notes": ["In the calculated order, spins are parallel out to 5.38 Å, and opposed in all of the Cr–Cr pairs at 5.88 Å and in all at 7.34 Å. The real crystal's pattern can be another.", "It is an altermagnet, of d-wave type. No translation or inversion takes one spin's atoms to the other's, but a twofold screw rotation does. So the two spins' bands are split, with a sign that changes across two surfaces through Γ. Of the orders that were searched, the best that isn't an altermagnet lies within 4 meV per Cr of it, which is too close to rank. An order that alternates from cell to cell is no altermagnet. For each of the 7 distinct ways to double the cell, the one that is most like this order was also run, with no atom moved from this order's own relaxed structure. The lowest of those, which alternates across the (001) planes, lies within 4 meV per Cr of it, which is too close to rank. The energy that is given for the best other order counts the lowest of the doubled cells too.", "The splittings leave out spin–orbit coupling, and are between each band and the same band of the other spin at its k-point. A mean splitting is over a mesh of 251 k-points that is skewed to keep off the planes where symmetry allows no splitting. The largest splitting found in the top 1 eV of the filled states is 0.023 eV, between −0.03 and −0.01 eV from the Fermi level, at a point near k = (0.23, 0.01, 0.31). Bands are paired in order of energy, which understates a splitting where they cross. By BoltzTraP2, at 300 K and with one relaxation time for both spins, a current is polarised by up to 8%, one way roughly along [3 0 1] and the other way roughly along [3 0 −1]. Here k is in the reciprocal axes of the conventional cell.", "The remaining notes are on the crystal's structure and ground state.", "The magnetic order is undecided, since the lowest states are too close to rank with confidence."]}, "run_times": {"this_property": ["r²SCAN+rVV10 single point with band energies (24 atoms, 128 k-points, bands at 125 k-points, spin-polarised): 1.7 min on 16 vCPUs (AMD EPYC).", "BoltzTraP2, band interpolation and Boltzmann transport for one spin (24 atoms, 6 bands, 95 irreducible k-points): 3 s on 16 vCPUs (AMD EPYC).", "r²SCAN+rVV10 single point, 8 runs (spin-polarised): from 41 s (24 atoms, 96 k-points) to 96 s (48 atoms, 48 k-points) on 16 vCPUs (AMD EPYC), summing to 8.8 min.", "Together these used 2.8 vCPU-hours."]}}